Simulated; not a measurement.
{"material": "TaPt₂ on ZnO(10-10)", "family": "contacts to zinc oxide and gallium oxide", "design": {"semiconductor": "ZnO", "face": "(10-10)", "contact": "TaPt2"}, "name": "TaPt₂ on ZnO(10-10)", "semiconductor": "ZnO", "semiconductor_face": "(10-10)", "contact": "TaPt2", "contact_structure": "relaxed from COD 1523693", "contact_space_group": "Cmcm", "spin": "none, so any magnetic order is left out", "terminating_element": null, "segregated_element": null, "method": "Periodic cells of alternating semiconductor and contact, each with two interfaces and its own orientation of the contact, which takes the strain. The learned potential PET-MAD chose each cell's endings and arrangement. Our DFT code then relaxed all but the semiconductor's middle in r²SCAN (PAW, 480 eV). A barrier joins r²SCAN's Fermi level to the bulk's HSE06 band edges through the electrostatic potential in that middle, with spin–orbit coupling in the valence edge. It and the interface energy are means of the cell's two interfaces. The interface energy is against the bulk semiconductor and the strained contact, whose strain energy is the learned potential's, at the chemical potentials given, which are in the middle of any range that is left free, and against the pure element for any added atoms. That with no reservoir has each cell at the potentials that favour it least, of those that the two crystals allow. A relaxation has settled once its forces are under 0.12 eV/Å and the next step promises under 0.03 eV, or once they are under 0.35 eV/Å and two steps have gained under 0.03 eV.", "check_against_measurements": {"summary": "This method failed its comparison with measurements on such contacts. Against published electron barriers of 28 contacts on ZnO and β-Ga₂O₃, it was 0.57 eV off (root mean square), and 0.28 eV too low on average. The difference between two contacts was 0.75 eV off, which is worse than the 0.25 eV of predicting none, as it makes barriers vary with the metal far more than measured ones do. Compounds and interface energies are unchecked. That comparison came before the search was made to favour stoichiometric faces, and a rerun of most of its cases was still worse than predicting none. The calculated gaps of ZnO and β-Ga₂O₃ are only 2.50 and 4.19 eV, against a measured 3.35 (as quoted in Allen's thesis, University of Canterbury, 2008) and 4.88 (as quoted by Mock et al., Physical Review B 96, 245205, 2017), so hole barriers are probably too low. So these values are this method's, and aren't known to be a real contact's.", "properties": {}}, "notes": ["every interface is clean and at 0 K; the search lets the outer 3 to 4 Å of each crystal mix, which for a reactive metal can take up most or all of the contact, as that may be only 11 Å thick", "the search is short and can miss the lowest arrangement, and the barriers have no image lowering or band bending", "the k-mesh is shifted to leave out the zone's centre, so states at a band's very edge aren't sampled; a negative barrier means that the Fermi level lies in the band, and its size is rough", "VASP supplied the band edges' small steps from the k-mesh to the true extrema, and the spin–orbit shift", "in choosing the cells, any more or less O than a stoichiometric face has was priced at whichever end of the semiconductor's range of chemical potentials favours it least"], "caution": "Some of these results are doubtful; see the notes after them.", "electron_barrier_eV": -0.15, "hole_barrier_eV": 2.65, "hse06_band_gap_eV": 2.5, "interface_energy_J_per_m2": 0.91, "interface_energy_with_no_reservoir_J_per_m2": 1.62, "values_are": "means over the cells", "cells_without_a_result": 0, "barrier_standard_error_eV": 0.19, "barrier_standard_error_is": "from the 0.27 eV by which such a contact's cells usually scatter", "chemical_potentials_against_the_elements_eV": {"Zn": -1.64, "O": -1.64, "Ta": -1.23, "Pt": -0.61}, "cells": [{"contact_face": "(100)", "contact_strains_percent": [2.9, -4.4], "area_angstrom2": 67.7, "formula": "O64Pt36Ta22Zn60", "electron_barrier_eV": -0.31, "hole_barrier_eV": 2.81, "interface_energy_J_per_m2": 0.55, "rough_electron_barriers_at_the_semiconductors_upper_and_lower_faces_from_the_field_in_its_middle_eV": [-0.38, -0.24], "k_mesh": [4, 4, 1], "largest_force_eV_per_angstrom": 0.083, "relaxation_settled": true, "thickest_mixed_layer_angstrom": 1.7, "contact_atoms": 58, "contact_atoms_over_3.6_angstrom_from_the_semiconductors": 34, "structure_from_the_learned_potential": {"lattice_angstrom": [[-6.478, 0.0, 0.0], [-3.239, -10.451, 0.0], [1.387, 0.388, 36.113]], "species": ["Pt", "Pt", "Pt", "Pt", "Pt", "Pt", "Pt", "Pt", "Pt", "Pt", "Pt", "Pt", "Ta", "Ta", "Ta", "Ta", "Ta", "Ta", "O", "O", "Zn", "O", "O", "O", "O", "O", "O", "Zn", "Zn", "Zn", "Zn", "Zn", "Zn", "Zn", "O", "O", "O", "O", "Zn", "O", "O", "O", "O", "Zn", "Zn", "Zn", "Zn", "Zn", "O", "Zn", "O", "Zn", "O", "Zn", "O", "Zn", "O", "Zn", "O", "Zn", "O", "Zn", "O", "Zn", "O", "Zn", "O", "Zn", "O", "Zn", "O", "Zn", "O", "Zn", "O", "Zn", "O", "Zn", "O", "Zn", "O", "Zn", "O", "Zn", "O", "Zn", "O", "Zn", "O", "Zn", "O", "Zn", "O", "Zn", "O", "Zn", "O", "Zn", "O", "Zn", "O", "Zn", "O", "Zn", "O", "Zn", "O", "Zn", "O", "Zn", "O", "Zn", "O", "Zn", "Zn", "Zn", "O", "O", "O", "Zn", "O", "Zn", "O", "Zn", "O", "O", "Zn", "Zn", "O", "Zn", "O", "Zn", "O", "Zn", "O", "O", "O", "O", "Ta", "O", "Zn", "Ta", "Ta", "Zn", "Ta", "Zn", "Pt", "Pt", "Pt", "Pt", "Pt", "Pt", "Pt", "Pt", "Pt", "Pt", "Pt", "Pt", "Ta", "Ta", "Ta", "Ta", "Ta", "Ta", "Pt", "Pt", "Pt", "Pt", "Pt", "Pt", "Pt", "Pt", "Pt", "Pt", "Pt", "Pt", "Ta", "Ta", "Ta", "Ta", "Ta", "Ta"], "cartesian_positions_angstrom": [[-4.804, -10.125, -14.552], [-4.966, 0.042, -14.55], [-4.866, -3.06, -14.385], [-4.964, -7.02, -14.373], [-8.002, -6.818, -14.326], [-1.621, -3.266, -14.333], [-3.389, -5.078, -13.062], [-6.302, -5.012, -12.796], [-3.171, -1.223, -12.759], [-6.615, -8.855, -12.725], [-3.166, -8.849, -12.71], [-6.628, -1.255, -12.706], [-4.828, -2.998, -11.706], [-4.837, -7.073, -11.688], [-1.685, -3.23, -11.642], [-8.161, -6.852, -11.627], [-8.142, -10.252, -10.892], [-4.911, -10.29, -10.892], [-3.335, -6.443, -10.549], [-3.337, -3.636, -10.537], [-6.585, -5.032, -10.227], [-1.548, -1.788, -10.123], [-5.025, -1.733, -10.11], [-8.044, -8.31, -10.096], [-5.008, -8.361, -10.082], [-6.517, -10.394, -9.571], [-3.278, -10.12, -9.545], [-6.523, -7.304, -9.325], [-6.523, -2.812, -9.221], [-3.281, -2.141, -9.198], [-3.281, -8.017, -9.151], [-6.455, -5.176, -7.643], [-6.487, -0.092, -7.559], [-6.487, -10.396, -7.504], [-6.482, -2.043, -7.447], [-3.244, -7.244, -7.406], [-6.48, -7.232, -7.404], [-3.246, -1.964, -7.322], [-3.214, -5.339, -7.185], [-4.842, -9.852, -6.618], [-8.133, -9.853, -6.618], [-4.87, -4.623, -6.571], [-1.571, -4.618, -6.568], [-1.612, -2.631, -6.481], [-4.878, -2.637, -6.48], [-8.074, -7.887, -6.489], [-4.891, -7.885, -6.485], [-1.606, -5.226, -4.632], [-8.1, -7.199, -4.674], [-4.869, -5.225, -4.635], [-4.856, -7.198, -4.671], [-8.1, -10.442, -4.67], [-4.862, -1.97, -4.661], [-4.856, -10.441, -4.67], [-1.616, -1.969, -4.662], [-3.239, -7.831, -3.74], [-3.239, -9.811, -3.74], [-6.478, -7.831, -3.74], [-6.478, -9.811, -3.74], [-6.478, -2.605, -3.74], [-6.478, -4.585, -3.74], [-3.239, -2.605, -3.74], [-3.239, -4.585, -3.74], [-6.478, -5.218, -1.87], [-6.478, -7.198, -1.87], [-3.239, -5.218, -1.87], [-3.239, -7.198, -1.87], [-6.478, -10.444, -1.87], [-3.239, -1.973, -1.87], [-3.239, -10.444, -1.87], [-6.478, -1.973, -1.87], [-8.097, -7.831, -0.935], [-8.097, -9.811, -0.935], [-4.858, -7.831, -0.935], [-4.858, -9.811, -0.935], [-4.858, -2.605, -0.935], [-4.858, -4.585, -0.935], [-1.619, -2.605, -0.935], [-1.619, -4.585, -0.935], [-4.858, -5.218, 0.935], [-4.858, -7.198, 0.935], [-1.619, -5.218, 0.935], [-8.097, -7.198, 0.935], [-4.858, -10.444, 0.935], [-1.619, -1.973, 0.935], [-8.097, -10.444, 0.935], [-4.858, -1.973, 0.935], [-6.478, -7.831, 1.87], [-6.478, -9.811, 1.87], [-3.239, -7.831, 1.87], [-3.239, -9.811, 1.87], [-3.239, -2.605, 1.87], [-3.239, -4.585, 1.87], [-6.478, -2.605, 1.87], [-6.478, -4.585, 1.87], [-3.239, -5.218, 3.74], [-3.239, -7.198, 3.74], [-6.478, -5.218, 3.74], [-6.478, -7.198, 3.74], [-3.239, -10.444, 3.74], [-6.478, -1.973, 3.74], [-6.478, -10.444, 3.74], [-3.239, -1.973, 3.74], [-4.857, -7.833, 4.645], [-4.866, -9.809, 4.685], [-8.1, -7.853, 4.649], [-8.105, -9.838, 4.724], [-1.627, -2.637, 4.574], [-1.619, -4.605, 4.673], [-4.838, -2.592, 4.658], [-4.86, -4.572, 4.699], [-1.645, -5.28, 6.484], [-1.561, -1.982, 6.426], [-4.816, -5.255, 6.523], [-1.714, -0.009, 6.519], [-4.921, -0.013, 6.582], [-4.859, -7.227, 6.551], [-8.152, -7.249, 6.578], [-4.727, -2.001, 6.635], [-6.425, -2.69, 7.118], [-6.491, -4.588, 7.427], [-6.498, -7.887, 7.424], [-3.208, -4.538, 7.467], [-3.274, -7.988, 7.464], [-6.551, -9.844, 7.529], [-3.339, -9.951, 7.547], [-3.053, -2.55, 7.579], [-3.166, -5.417, 9.157], [-2.148, -1.613, 9.138], [-6.585, -5.198, 9.234], [-6.397, -7.196, 9.268], [-0.491, -0.197, 9.353], [-3.431, -7.357, 9.343], [-3.394, -0.024, 9.402], [-4.85, -5.308, 10.156], [-5.164, -0.267, 10.178], [-1.716, -4.667, 10.256], [-5.084, -9.429, 10.237], [-4.973, -7.559, 10.486], [-5.453, -2.888, 10.672], [-2.058, -2.64, 10.748], [-5.296, -1.319, 11.834], [-5.055, -4.391, 11.885], [-8.222, -8.14, 11.981], [-1.739, -5.13, 12.194], [-1.651, -0.761, 12.262], [-6.311, -6.718, 12.678], [-3.635, -6.684, 12.858], [-3.297, -2.784, 12.986], [-6.903, -9.98, 13.204], [-6.952, -3.053, 13.271], [-3.266, -9.661, 13.281], [-4.987, -4.637, 14.625], [-5.208, -1.329, 14.661], [-8.155, -7.864, 14.741], [-2.051, -4.798, 14.788], [-5.224, -8.145, 14.781], [-1.764, -0.988, 14.792], [-3.41, -9.781, 16.091], [-6.662, -6.254, 16.18], [-3.443, -2.834, 16.071], [-6.782, -3.012, 16.072], [-6.795, -9.934, 16.071], [-3.55, -6.5, 16.157], [-1.728, -1.121, 17.468], [-8.214, -8.007, 17.479], [-4.967, -4.532, 17.436], [-5.234, -1.281, 17.419], [-5.242, -8.218, 17.485], [-2.002, -4.74, 17.521], [-3.38, -9.769, 18.872], [-6.616, -6.243, 18.995], [-3.399, -2.809, 18.979], [-6.826, -10.003, 18.871], [-3.605, -6.475, 18.985], [-6.798, -3.053, 18.993], [-8.283, -8.057, 20.258], [-5.047, -4.613, 20.415], [-1.808, -1.124, 20.268], [-5.185, -1.218, 20.236], [-5.179, -8.224, 20.279], [-1.91, -4.694, 20.391]]}, "structure_relaxed_in_r2scan": {"lattice_angstrom": [[-6.478, 0.0, 0.0], [-3.239, -10.451, 0.0], [1.426, 0.413, 36.091]], "species": ["Pt", "Pt", "Pt", "Pt", "Pt", "Pt", "Pt", "Pt", "Pt", "Pt", "Pt", "Pt", "Ta", "Ta", "Ta", "Ta", "Ta", "Ta", "O", "O", "Zn", "O", "O", "O", "O", "O", "O", "Zn", "Zn", "Zn", "Zn", "Zn", "Zn", "Zn", "O", "O", "O", "O", "Zn", "O", "O", "O", "O", "Zn", "Zn", "Zn", "Zn", "Zn", "O", "Zn", "O", "Zn", "O", "Zn", "O", "Zn", "O", "Zn", "O", "Zn", "O", "Zn", "O", "Zn", "O", "Zn", "O", "Zn", "O", "Zn", "O", "Zn", "O", "Zn", "O", "Zn", "O", "Zn", "O", "Zn", "O", "Zn", "O", "Zn", "O", "Zn", "O", "Zn", "O", "Zn", "O", "Zn", "O", "Zn", "O", "Zn", "O", "Zn", "O", "Zn", "O", "Zn", "O", "Zn", "O", "Zn", "O", "Zn", "O", "Zn", "O", "Zn", "O", "Zn", "Zn", "Zn", "O", "O", "O", "Zn", "O", "Zn", "O", "Zn", "O", "O", "Zn", "Zn", "O", "Zn", "O", "Zn", "O", "Zn", "O", "O", "O", "O", "Ta", "O", "Zn", "Ta", "Ta", "Zn", "Ta", "Zn", "Pt", "Pt", "Pt", "Pt", "Pt", "Pt", "Pt", "Pt", "Pt", "Pt", "Pt", "Pt", "Ta", "Ta", "Ta", "Ta", "Ta", "Ta", "Pt", "Pt", "Pt", "Pt", "Pt", "Pt", "Pt", "Pt", "Pt", "Pt", "Pt", "Pt", "Ta", "Ta", "Ta", "Ta", "Ta", "Ta"], "cartesian_positions_angstrom": [[-4.826, -10.228, -14.488], [-4.879, 0.208, -14.479], [-4.894, -3.159, -14.331], [-4.93, -6.85, -14.328], [-8.027, -6.878, -14.329], [-1.584, -3.153, -14.336], [-3.218, -5.02, -13.001], [-6.488, -4.995, -12.743], [-3.24, -1.252, -12.706], [-6.467, -8.733, -12.632], [-3.24, -8.768, -12.684], [-6.479, -1.301, -12.635], [-4.783, -3.1, -11.623], [-4.785, -6.916, -11.609], [-1.688, -3.101, -11.618], [-8.162, -6.922, -11.604], [-8.091, -10.242, -10.927], [-4.86, -10.239, -10.925], [-3.242, -6.403, -10.438], [-3.238, -3.633, -10.428], [-6.501, -5.002, -10.187], [-1.524, -1.752, -10.072], [-4.957, -1.754, -10.073], [-8.015, -8.29, -10.043], [-4.947, -8.292, -10.045], [-6.479, -10.355, -9.599], [-3.236, -10.121, -9.588], [-6.478, -7.304, -9.312], [-6.476, -2.747, -9.227], [-3.239, -2.107, -9.151], [-3.241, -7.998, -9.115], [-6.474, -5.155, -7.674], [-6.477, -0.064, -7.61], [-6.478, -10.338, -7.558], [-6.477, -2.009, -7.424], [-3.238, -7.209, -7.365], [-6.477, -7.202, -7.372], [-3.238, -1.899, -7.272], [-3.236, -5.299, -7.229], [-4.83, -9.831, -6.626], [-8.126, -9.83, -6.626], [-4.884, -4.594, -6.575], [-1.59, -4.593, -6.573], [-1.606, -2.608, -6.481], [-4.87, -2.608, -6.482], [-8.072, -7.863, -6.484], [-4.881, -7.863, -6.485], [-1.605, -5.217, -4.66], [-8.098, -7.191, -4.65], [-4.873, -5.217, -4.661], [-4.857, -7.191, -4.65], [-8.1, -10.436, -4.699], [-4.863, -1.96, -4.64], [-4.856, -10.435, -4.7], [-1.614, -1.959, -4.64], [-3.239, -7.831, -3.74], [-3.239, -9.811, -3.74], [-6.478, -7.831, -3.74], [-6.478, -9.811, -3.74], [-6.478, -2.605, -3.74], [-6.478, -4.585, -3.74], [-3.239, -2.605, -3.74], [-3.239, -4.585, -3.74], [-6.478, -5.218, -1.87], [-6.478, -7.198, -1.87], [-3.239, -5.218, -1.87], [-3.239, -7.198, -1.87], [-6.478, -10.444, -1.87], [-3.239, -1.973, -1.87], [-3.239, -10.444, -1.87], [-6.478, -1.973, -1.87], [-8.097, -7.831, -0.935], [-8.097, -9.811, -0.935], [-4.858, -7.831, -0.935], [-4.858, -9.811, -0.935], [-4.858, -2.605, -0.935], [-4.858, -4.585, -0.935], [-1.619, -2.605, -0.935], [-1.619, -4.585, -0.935], [-4.858, -5.218, 0.935], [-4.858, -7.198, 0.935], [-1.619, -5.218, 0.935], [-8.097, -7.198, 0.935], [-4.858, -10.444, 0.935], [-1.619, -1.973, 0.935], [-8.097, -10.444, 0.935], [-4.858, -1.973, 0.935], [-6.478, -7.831, 1.87], [-6.478, -9.811, 1.87], [-3.239, -7.831, 1.87], [-3.239, -9.811, 1.87], [-3.239, -2.605, 1.87], [-3.239, -4.585, 1.87], [-6.478, -2.605, 1.87], [-6.478, -4.585, 1.87], [-3.239, -5.218, 3.74], [-3.239, -7.198, 3.74], [-6.478, -5.218, 3.74], [-6.478, -7.198, 3.74], [-3.239, -10.444, 3.74], [-6.478, -1.973, 3.74], [-6.478, -10.444, 3.74], [-3.239, -1.973, 3.74], [-4.857, -7.829, 4.663], [-4.865, -9.806, 4.68], [-8.1, -7.847, 4.669], [-8.104, -9.833, 4.716], [-1.628, -2.632, 4.596], [-1.621, -4.602, 4.663], [-4.836, -2.585, 4.686], [-4.859, -4.567, 4.686], [-1.661, -5.262, 6.489], [-1.56, -1.977, 6.436], [-4.824, -5.237, 6.526], [-1.694, -0.004, 6.526], [-4.907, -0.007, 6.587], [-4.865, -7.211, 6.554], [-8.154, -7.234, 6.584], [-4.732, -1.996, 6.653], [-6.434, -2.662, 7.194], [-6.5, -4.578, 7.414], [-6.501, -7.883, 7.444], [-3.22, -4.52, 7.472], [-3.278, -7.961, 7.495], [-6.534, -9.839, 7.525], [-3.319, -9.929, 7.546], [-3.047, -2.529, 7.621], [-3.215, -5.363, 9.19], [-2.103, -1.603, 9.173], [-6.635, -5.238, 9.204], [-6.442, -7.224, 9.299], [-0.428, -0.144, 9.372], [-3.458, -7.312, 9.351], [-3.347, 0.0, 9.412], [-4.925, -5.314, 10.136], [-5.12, -0.164, 10.196], [-1.714, -4.607, 10.202], [-5.041, -9.404, 10.233], [-4.991, -7.527, 10.508], [-5.141, -2.807, 10.654], [-1.976, -2.624, 10.794], [-5.101, -1.256, 11.849], [-5.021, -4.364, 11.868], [-8.269, -8.067, 11.956], [-1.73, -5.055, 12.16], [-1.758, -0.687, 12.255], [-6.344, -6.659, 12.733], [-3.63, -6.596, 12.81], [-3.253, -2.855, 13.068], [-6.866, -9.773, 13.214], [-6.869, -2.882, 13.141], [-3.205, -9.747, 13.255], [-5.055, -4.641, 14.637], [-5.018, -1.282, 14.66], [-8.276, -7.886, 14.784], [-1.821, -4.741, 14.765], [-5.039, -8.071, 14.762], [-1.824, -0.972, 14.78], [-3.391, -9.81, 16.075], [-6.63, -6.315, 16.173], [-3.39, -2.882, 16.064], [-6.696, -2.869, 16.055], [-6.708, -9.798, 16.078], [-3.472, -6.315, 16.163], [-1.821, -1.142, 17.474], [-8.28, -8.006, 17.516], [-5.046, -4.518, 17.439], [-5.049, -1.158, 17.428], [-5.044, -8.12, 17.494], [-1.792, -4.624, 17.516], [-3.391, -9.846, 18.896], [-6.599, -6.288, 18.985], [-3.415, -2.887, 18.987], [-6.71, -9.831, 18.901], [-3.473, -6.295, 18.984], [-6.681, -2.873, 18.984], [-8.289, -8.045, 20.292], [-5.054, -4.574, 20.403], [-1.808, -1.107, 20.281], [-5.042, -1.119, 20.276], [-5.044, -8.128, 20.299], [-1.81, -4.604, 20.392]]}}, {"contact_face": "(110)", "contact_strains_percent": [2.5, -4.9], "area_angstrom2": 67.7, "formula": "O64Pt37Ta19Zn64", "electron_barrier_eV": 0.01, "hole_barrier_eV": 2.49, "interface_energy_J_per_m2": 1.27, "rough_electron_barriers_at_the_semiconductors_upper_and_lower_faces_from_the_field_in_its_middle_eV": [-0.14, 0.17], "k_mesh": [4, 4, 1], "largest_force_eV_per_angstrom": 0.078, "relaxation_settled": true, "thickest_mixed_layer_angstrom": 0.5, "contact_atoms": 56, "contact_atoms_over_3.6_angstrom_from_the_semiconductors": 33, "structure_from_the_learned_potential": {"lattice_angstrom": [[-6.478, 0.0, 0.0], [-3.239, -10.451, 0.0], [1.779, 0.115, 36.227]], "species": ["Pt", "Pt", "Pt", "Ta", "Ta", "Ta", "Pt", "Pt", "Pt", "Pt", "Pt", "Pt", "Ta", "Ta", "Pt", "Pt", "Pt", "Ta", "Pt", "O", "O", "O", "Zn", "O", "Zn", "Zn", "Zn", "Zn", "Zn", "Zn", "O", "Zn", "O", "O", "O", "O", "O", "O", "Zn", "O", "Zn", "Zn", "Zn", "Zn", "O", "Zn", "O", "Zn", "O", "Zn", "O", "Zn", "O", "Zn", "O", "Zn", "O", "Zn", "O", "Zn", "O", "Zn", "O", "Zn", "O", "Zn", "O", "Zn", "O", "Zn", "O", "Zn", "O", "Zn", "O", "Zn", "O", "Zn", "O", "Zn", "O", "Zn", "O", "Zn", "O", "Zn", "O", "Zn", "O", "Zn", "O", "Zn", "O", "Zn", "O", "Zn", "O", "Zn", "O", "Zn", "O", "Zn", "O", "Zn", "O", "Zn", "O", "Zn", "Zn", "Zn", "Zn", "O", "O", "O", "O", "Zn", "Zn", "Zn", "O", "O", "O", "Zn", "O", "Zn", "Zn", "Zn", "O", "O", "Zn", "O", "O", "Zn", "Zn", "O", "O", "O", "Zn", "O", "Zn", "Zn", "O", "Zn", "O", "O", "Zn", "Ta", "O", "Zn", "Pt", "Pt", "Pt", "Ta", "Ta", "Ta", "Pt", "Pt", "Pt", "Pt", "Pt", "Pt", "Ta", "Ta", "Ta", "Pt", "Pt", "Pt", "Pt", "Pt", "Pt", "Ta", "Ta", "Ta", "Pt", "Pt", "Pt", "Pt", "Pt", "Pt", "Ta", "Ta", "Ta", "Pt", "Pt", "Pt"], "cartesian_positions_angstrom": [[-5.09, -8.9, -14.249], [-5.073, -1.904, -14.222], [-1.826, -5.342, -14.131], [-7.607, -8.07, -13.77], [-1.135, -1.112, -13.692], [-4.322, -4.583, -13.698], [-3.511, -7.017, -12.794], [-3.456, -0.023, -12.638], [-6.662, -3.564, -12.6], [-6.131, -6.296, -12.473], [-9.385, -9.755, -12.416], [-2.806, -2.826, -12.371], [-5.177, -1.727, -11.497], [-5.195, -8.641, -11.438], [-4.569, -4.497, -11.111], [-7.899, -7.718, -11.076], [-1.24, -0.982, -10.95], [-8.039, -5.063, -10.772], [-8.151, -10.082, -9.734], [-4.845, -8.328, -9.631], [-4.814, -1.894, -9.628], [-3.083, -4.828, -9.565], [-2.862, -2.245, -9.438], [-6.883, -4.648, -9.346], [-6.744, -2.583, -9.218], [-2.996, -7.96, -9.143], [-6.699, -8.08, -8.955], [-3.342, 0.009, -7.566], [-6.418, -0.016, -7.581], [-3.239, -5.2, -7.556], [-3.164, -1.991, -7.492], [-6.512, -5.227, -7.435], [-3.214, -7.173, -7.404], [-6.497, -2.011, -7.389], [-6.496, -7.18, -7.306], [-4.866, -9.853, -6.685], [-4.855, -4.593, -6.626], [-1.661, -4.583, -6.554], [-4.807, -2.598, -6.587], [-8.121, -9.83, -6.45], [-4.828, -7.871, -6.515], [-1.63, -2.604, -6.455], [-8.13, -7.864, -6.406], [-1.625, -5.198, -4.661], [-8.099, -7.166, -4.612], [-4.854, -5.203, -4.695], [-4.854, -7.195, -4.677], [-8.099, -10.494, -4.611], [-4.851, -2.016, -4.701], [-4.858, -10.411, -4.72], [-1.62, -1.94, -4.636], [-3.239, -7.831, -3.74], [-3.239, -9.811, -3.74], [-6.478, -7.831, -3.74], [-6.478, -9.811, -3.74], [-6.478, -2.605, -3.74], [-6.478, -4.585, -3.74], [-3.239, -2.605, -3.74], [-3.239, -4.585, -3.74], [-6.478, -5.218, -1.87], [-6.478, -7.198, -1.87], [-3.239, -5.218, -1.87], [-3.239, -7.198, -1.87], [-6.478, -10.444, -1.87], [-3.239, -1.973, -1.87], [-3.239, -10.444, -1.87], [-6.478, -1.973, -1.87], [-8.097, -7.831, -0.935], [-8.097, -9.811, -0.935], [-4.858, -7.831, -0.935], [-4.858, -9.811, -0.935], [-4.858, -2.605, -0.935], [-4.858, -4.585, -0.935], [-1.619, -2.605, -0.935], [-1.619, -4.585, -0.935], [-4.858, -5.218, 0.935], [-4.858, -7.198, 0.935], [-1.619, -5.218, 0.935], [-8.097, -7.198, 0.935], [-4.858, -10.444, 0.935], [-1.619, -1.973, 0.935], [-8.097, -10.444, 0.935], [-4.858, -1.973, 0.935], [-6.478, -7.831, 1.87], [-6.478, -9.811, 1.87], [-3.239, -7.831, 1.87], [-3.239, -9.811, 1.87], [-3.239, -2.605, 1.87], [-3.239, -4.585, 1.87], [-6.478, -2.605, 1.87], [-6.478, -4.585, 1.87], [-3.239, -5.218, 3.74], [-3.239, -7.198, 3.74], [-6.478, -5.218, 3.74], [-6.478, -7.198, 3.74], [-3.239, -10.444, 3.74], [-6.478, -1.973, 3.74], [-6.478, -10.444, 3.74], [-3.239, -1.973, 3.74], [-4.862, -7.836, 4.639], [-4.856, -9.811, 4.668], [-8.096, -7.834, 4.66], [-8.094, -9.816, 4.685], [-1.62, -2.621, 4.629], [-1.619, -4.6, 4.694], [-4.859, -2.597, 4.669], [-4.854, -4.578, 4.676], [-4.829, -5.237, 6.511], [-1.598, -0.003, 6.506], [-4.828, -0.014, 6.528], [-8.092, -5.244, 6.54], [-1.636, -1.982, 6.508], [-4.9, -7.212, 6.52], [-8.121, -7.221, 6.562], [-4.868, -2.001, 6.585], [-3.292, -7.854, 7.424], [-3.212, -2.66, 7.431], [-6.536, -2.64, 7.432], [-6.443, -4.617, 7.466], [-3.215, -9.837, 7.463], [-6.445, -9.819, 7.471], [-6.493, -7.836, 7.466], [-3.234, -4.631, 7.514], [-3.084, -0.07, 9.277], [-6.424, -0.072, 9.284], [-6.412, -5.223, 9.295], [-3.451, -7.232, 9.306], [-3.171, -2.045, 9.334], [-3.17, -5.273, 9.368], [-6.679, -2.046, 9.34], [-6.56, -7.222, 9.4], [-4.93, -2.357, 9.899], [-8.268, -8.052, 10.068], [-7.987, -10.008, 10.227], [-1.529, -4.642, 10.24], [-4.73, -9.968, 10.284], [-5.002, -8.028, 10.302], [-4.807, -4.383, 10.372], [-1.732, -2.656, 10.642], [-7.589, -5.898, 11.762], [-8.786, -7.496, 11.838], [-7.457, -10.156, 12.156], [-6.045, -8.664, 12.125], [-5.857, -2.338, 12.167], [-1.485, -0.155, 12.189], [-4.684, -3.886, 12.274], [-2.96, -4.86, 12.429], [-3.843, -6.722, 12.685], [-2.999, -1.896, 13.336], [-2.909, -9.072, 13.549], [-6.057, -5.564, 13.637], [-5.603, -1.345, 13.909], [-5.654, -8.272, 13.923], [-2.14, -4.746, 14.205], [-1.324, -0.206, 14.951], [-4.539, -3.661, 15.022], [-7.803, -7.176, 15.061], [-7.243, -9.987, 15.206], [-3.963, -6.482, 15.324], [-7.222, -2.943, 15.355], [-3.06, -1.9, 16.263], [-3.074, -8.905, 16.299], [-6.275, -5.415, 16.398], [-5.58, -1.149, 16.751], [-5.602, -8.13, 16.786], [-2.372, -4.63, 16.842], [-1.489, -0.17, 17.784], [-7.956, -7.125, 17.855], [-4.74, -3.635, 17.862], [-7.269, -2.865, 18.283], [-7.267, -9.844, 18.241], [-4.024, -6.365, 18.276], [-3.109, -1.827, 19.174], [-3.114, -8.813, 19.174], [-6.354, -5.308, 19.259], [-5.763, -1.098, 19.595], [-5.775, -8.055, 19.618], [-2.526, -4.56, 19.639], [-1.618, -0.057, 20.535], [-8.11, -7.014, 20.574], [-4.842, -3.524, 20.586], [-7.375, -2.746, 21.019], [-7.389, -9.743, 20.993], [-4.166, -6.228, 20.988]]}, "structure_relaxed_in_r2scan": {"lattice_angstrom": [[-6.478, 0.0, 0.0], [-3.239, -10.451, 0.0], [1.579, 0.164, 36.244]], "species": ["Pt", "Pt", "Pt", "Ta", "Ta", "Ta", "Pt", "Pt", "Pt", "Pt", "Pt", "Pt", "Ta", "Ta", "Pt", "Pt", "Pt", "Ta", "Pt", "O", "O", "O", "Zn", "O", "Zn", "Zn", "Zn", "Zn", "Zn", "Zn", "O", "Zn", "O", "O", "O", "O", "O", "O", "Zn", "O", "Zn", "Zn", "Zn", "Zn", "O", "Zn", "O", "Zn", "O", "Zn", "O", "Zn", "O", "Zn", "O", "Zn", "O", "Zn", "O", "Zn", "O", "Zn", "O", "Zn", "O", "Zn", "O", "Zn", "O", "Zn", "O", "Zn", "O", "Zn", "O", "Zn", "O", "Zn", "O", "Zn", "O", "Zn", "O", "Zn", "O", "Zn", "O", "Zn", "O", "Zn", "O", "Zn", "O", "Zn", "O", "Zn", "O", "Zn", "O", "Zn", "O", "Zn", "O", "Zn", "O", "Zn", "O", "Zn", "Zn", "Zn", "Zn", "O", "O", "O", "O", "Zn", "Zn", "Zn", "O", "O", "O", "Zn", "O", "Zn", "Zn", "Zn", "O", "O", "Zn", "O", "O", "Zn", "Zn", "O", "O", "O", "Zn", "O", "Zn", "Zn", "O", "Zn", "O", "O", "Zn", "Ta", "O", "Zn", "Pt", "Pt", "Pt", "Ta", "Ta", "Ta", "Pt", "Pt", "Pt", "Pt", "Pt", "Pt", "Ta", "Ta", "Ta", "Pt", "Pt", "Pt", "Pt", "Pt", "Pt", "Ta", "Ta", "Ta", "Pt", "Pt", "Pt", "Pt", "Pt", "Pt", "Ta", "Ta", "Ta", "Pt", "Pt", "Pt"], "cartesian_positions_angstrom": [[-5.065, -9.056, -14.405], [-5.033, -2.003, -14.31], [-1.78, -5.436, -14.265], [-7.518, -8.073, -13.725], [-1.053, -1.143, -13.68], [-4.217, -4.631, -13.668], [-3.519, -7.152, -13.002], [-3.426, -0.073, -12.681], [-6.594, -3.635, -12.658], [-6.064, -6.366, -12.389], [-9.305, -9.794, -12.362], [-2.729, -2.884, -12.323], [-5.135, -1.772, -11.533], [-5.115, -8.721, -11.51], [-4.549, -4.498, -11.06], [-8.008, -7.634, -11.052], [-1.255, -0.99, -10.959], [-7.972, -5.032, -10.766], [-8.204, -10.062, -9.734], [-4.9, -8.338, -9.69], [-4.777, -1.863, -9.652], [-3.009, -4.615, -9.527], [-2.836, -2.301, -9.42], [-6.796, -4.571, -9.366], [-6.723, -2.461, -9.192], [-3.074, -8.016, -9.119], [-6.726, -8.076, -9.013], [-3.369, 0.019, -7.593], [-6.405, 0.015, -7.565], [-3.222, -5.174, -7.58], [-3.164, -1.967, -7.466], [-6.503, -5.205, -7.477], [-3.236, -7.14, -7.407], [-6.473, -1.974, -7.343], [-6.505, -7.158, -7.346], [-4.877, -9.832, -6.683], [-4.846, -4.586, -6.628], [-1.644, -4.567, -6.558], [-4.792, -2.596, -6.575], [-8.116, -9.793, -6.432], [-4.854, -7.851, -6.528], [-1.621, -2.584, -6.456], [-8.131, -7.833, -6.432], [-1.624, -5.195, -4.679], [-8.099, -7.16, -4.61], [-4.854, -5.202, -4.712], [-4.857, -7.192, -4.672], [-8.097, -10.489, -4.624], [-4.851, -2.012, -4.679], [-4.86, -10.403, -4.743], [-1.62, -1.933, -4.62], [-3.239, -7.831, -3.74], [-3.239, -9.811, -3.74], [-6.478, -7.831, -3.74], [-6.478, -9.811, -3.74], [-6.478, -2.605, -3.74], [-6.478, -4.585, -3.74], [-3.239, -2.605, -3.74], [-3.239, -4.585, -3.74], [-6.478, -5.218, -1.87], [-6.478, -7.198, -1.87], [-3.239, -5.218, -1.87], [-3.239, -7.198, -1.87], [-6.478, -10.444, -1.87], [-3.239, -1.973, -1.87], [-3.239, -10.444, -1.87], [-6.478, -1.973, -1.87], [-8.097, -7.831, -0.935], [-8.097, -9.811, -0.935], [-4.858, -7.831, -0.935], [-4.858, -9.811, -0.935], [-4.858, -2.605, -0.935], [-4.858, -4.585, -0.935], [-1.619, -2.605, -0.935], [-1.619, -4.585, -0.935], [-4.858, -5.218, 0.935], [-4.858, -7.198, 0.935], [-1.619, -5.218, 0.935], [-8.097, -7.198, 0.935], [-4.858, -10.444, 0.935], [-1.619, -1.973, 0.935], [-8.097, -10.444, 0.935], [-4.858, -1.973, 0.935], [-6.478, -7.831, 1.87], [-6.478, -9.811, 1.87], [-3.239, -7.831, 1.87], [-3.239, -9.811, 1.87], [-3.239, -2.605, 1.87], [-3.239, -4.585, 1.87], [-6.478, -2.605, 1.87], [-6.478, -4.585, 1.87], [-3.239, -5.218, 3.74], [-3.239, -7.198, 3.74], [-6.478, -5.218, 3.74], [-6.478, -7.198, 3.74], [-3.239, -10.444, 3.74], [-6.478, -1.973, 3.74], [-6.478, -10.444, 3.74], [-3.239, -1.973, 3.74], [-4.862, -7.835, 4.649], [-4.855, -9.81, 4.657], [-8.096, -7.83, 4.675], [-8.093, -9.813, 4.674], [-1.62, -2.617, 4.65], [-1.618, -4.596, 4.687], [-4.86, -2.591, 4.687], [-4.855, -4.573, 4.666], [-4.835, -5.215, 6.522], [-1.598, 0.007, 6.512], [-4.825, 0.002, 6.538], [-8.091, -5.226, 6.555], [-1.646, -1.972, 6.513], [-4.905, -7.19, 6.507], [-8.118, -7.205, 6.558], [-4.88, -1.984, 6.582], [-3.3, -7.824, 7.432], [-3.226, -2.634, 7.471], [-6.545, -2.611, 7.477], [-6.448, -4.589, 7.466], [-3.216, -9.807, 7.442], [-6.441, -9.793, 7.455], [-6.487, -7.81, 7.492], [-3.236, -4.608, 7.502], [-3.074, -0.047, 9.284], [-6.427, -0.03, 9.287], [-6.411, -5.164, 9.324], [-3.459, -7.18, 9.286], [-3.22, -2.008, 9.341], [-3.174, -5.222, 9.386], [-6.702, -1.997, 9.355], [-6.551, -7.174, 9.397], [-4.966, -2.284, 10.008], [-8.266, -8.01, 10.056], [-7.98, -9.961, 10.198], [-1.538, -4.583, 10.245], [-4.73, -9.894, 10.257], [-4.994, -7.962, 10.332], [-4.807, -4.357, 10.35], [-1.792, -2.596, 10.721], [-7.608, -5.831, 11.776], [-8.783, -7.434, 11.791], [-7.423, -10.158, 12.141], [-6.034, -8.658, 12.148], [-5.822, -2.324, 12.136], [-1.433, -0.106, 12.177], [-4.675, -3.886, 12.28], [-2.956, -4.873, 12.441], [-3.789, -6.74, 12.78], [-2.982, -1.886, 13.254], [-2.874, -9.106, 13.507], [-6.041, -5.555, 13.64], [-5.595, -1.32, 13.912], [-5.673, -8.27, 13.949], [-2.178, -4.691, 14.238], [-1.374, -0.231, 14.892], [-4.587, -3.619, 14.972], [-7.849, -7.152, 14.976], [-7.24, -9.945, 15.277], [-3.978, -6.451, 15.402], [-7.217, -2.921, 15.375], [-3.103, -1.904, 16.25], [-3.139, -8.938, 16.231], [-6.345, -5.435, 16.385], [-5.594, -1.099, 16.82], [-5.607, -8.077, 16.888], [-2.386, -4.547, 16.901], [-1.588, -0.206, 17.704], [-8.07, -7.129, 17.76], [-4.843, -3.673, 17.792], [-7.313, -2.824, 18.345], [-7.319, -9.795, 18.298], [-4.067, -6.323, 18.333], [-3.235, -1.854, 19.087], [-3.233, -8.852, 19.047], [-6.453, -5.359, 19.184], [-5.811, -1.077, 19.664], [-5.802, -8.031, 19.722], [-2.561, -4.518, 19.729], [-1.739, -0.107, 20.47], [-8.204, -7.071, 20.505], [-4.956, -3.572, 20.542], [-7.439, -2.703, 21.111], [-7.439, -9.731, 21.067], [-4.195, -6.205, 21.082]]}}], "notes_on_the_results": {"notes": ["in cell 1 one or more of the contact's atoms have at least four O neighbours, as in their oxide, which the mixed layer's thickness can miss; the barrier is that of this reacted interface", "at electron barriers under 0.37 eV the Fermi level is inside r²SCAN's own conduction band, whose electrons may hold the barrier up", "in 1 of its 2 cells the two crystals have mixed, so the interface isn't abrupt: the barrier there is that of the mixed layer found, and not of the contact's own crystal and face, and the interface energy includes the heat of that reaction, as far as this thin cell and short search let it go", "the search could add or remove atoms at the chemical potentials given, as if from a reservoir, and the interface energy includes what that gained; had the two crystals been their only source, with pure elements left over, the same cells would give 1.62 J/m², or less if those elements reacted in turn"]}, "run_times": ["structure search with the learned potential PET-MAD, 2 runs (182 to 184 atoms): 594 to 993 s each on 16 vCPUs (AMD EPYC, Intel Xeon).", "r²SCAN relaxation in our DFT code, 2 runs (182 to 184 atoms): 487 to 701 s each on 16 vCPUs (AMD EPYC).", "r²SCAN single point in our DFT code (182 atoms): 1,709 s on 16 vCPUs (AMD EPYC).", "r²SCAN single point in our DFT code (184 atoms): 577 s on 16 vCPUs (AMD EPYC)."]}